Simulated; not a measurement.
{"formula": "La2(HPO3)3·2H2O", "space_group": "P-1", "property": "elastic stiffness", "method": {"name": "r²SCAN, from the stresses under strains of about 1% with the atoms relaxed, at 0 K", "program": "dft", "known_error": "In our tests of r²SCAN on semiconductors and insulators without moments, the bulk modulus was typically 6% from the measured one (167 crystals), and the shear modulus 4%, mostly too high (57)."}, "notes": ["The constants are the independent ones, in Voigt's notation, with x along a and y in the plane of a and b.", "The first three moduli are a polycrystal's, as Hill's means of Reuss's and Voigt's bounds, and they give the sound speeds and the Debye temperature. The hydrostatic bulk modulus is a single crystal's, in the limit of zero pressure. The minimum conductivity is Cahill's estimate of what vibrations alone would carry in the same solid fully disordered, at high temperature, and isn't the crystal's.", "An elastically stable crystal can still have unstable vibrations.", "The remaining notes are on the crystal's structure and ground state.", "The gap in r²SCAN is typically 20 to 30% too narrow, by our tests."], "values": {"bulk_modulus_GPa": 44.0, "shear_modulus_GPa": 19.9, "young_modulus_GPa": 51.9, "poisson_ratio": 0.3, "elastically_stable": true, "elastic_constants_GPa": {"C11": 56.3, "C12": 31.1, "C13": 32.5, "C22": 72.6, "C23": 38.2, "C33": 84.4, "C44": 28.5, "C55": 23.4, "C66": 18.7, "C14": -4.3, "C15": -11.9, "C16": -2.0, "C24": -3.1, "C25": 2.9, "C26": -7.1, "C34": 3.3, "C35": -6.0, "C36": 0.0, "C45": 2.4, "C46": 3.3, "C56": -2.1}, "density_g_per_cm3": 3.45, "hydrostatic_bulk_modulus_GPa": 41.6, "bulk_modulus_bounds_GPa": [41.6, 46.3], "shear_modulus_bounds_GPa": [18.2, 21.6], "universal_anisotropy_index": 1.0, "bulk_over_shear_modulus": 2.21, "young_moduli_along_x_y_z_GPa": [33.0, 43.4, 56.2], "linear_compressibilities_along_x_y_z_per_TPa": [14.0, 5.59, 4.44], "longitudinal_sound_speed_km_per_s": 4.52, "transverse_sound_speed_km_per_s": 2.4, "mean_sound_speed_km_per_s": 2.68, "debye_temperature_K": 353, "minimum_lattice_thermal_conductivity_W_per_m_K": 1.0}, "structure": {"cell": {"a": 8.2, "b": 8.379, "c": 9.477, "alpha": 62.4, "beta": 68.06, "gamma": 75.33}, "sites": [["La", "2i", 0.0978, 0.0704, 0.1384], ["La", "2i", 0.3098, 0.7227, 0.5094], ["H", "2i", -0.026, 0.4762, 0.8701], ["H", "2i", 0.0671, 0.3905, 0.6113], ["H", "2i", 0.2608, 0.3277, 0.6034], ["H", "2i", 0.1714, 0.6117, 0.964], ["H", "2i", 0.2423, 0.3417, 0.3397], ["H", "2i", 0.4246, 0.5806, 0.1072], ["H", "2i", 0.4587, 0.8757, 0.8391], ["P", "2i", 0.1238, 0.2159, 0.3949], ["P", "2i", 0.3302, 0.9727, 0.7583], ["P", "2i", 0.5069, 0.3259, 0.8399], ["O", "2i", -0.0089, 0.8112, 0.4279], ["O", "2i", -0.0042, 0.7051, 0.7204], ["O", "2i", 0.0646, 0.6402, 0.0406], ["O", "2i", 0.1737, 0.4348, 0.5946], ["O", "2i", 0.1669, 0.0238, 0.884], ["O", "2i", 0.2273, 0.0472, 0.372], ["O", "2i", 0.2722, 0.8461, 0.7142], ["O", "2i", 0.3355, 0.2609, 0.9726], ["O", "2i", 0.3493, 0.8226, 0.1909], ["O", "2i", 0.4087, 0.1412, 0.6109], ["O", "2i", 0.4817, 0.4597, 0.6694]], "relaxed_in": "r²SCAN", "starting_structure": "a calculated one from the Materials Project"}, "ground_state": {"method": "r²SCAN", "program": "dft", "energy_above_hull_meV_per_atom": 31, "magnetic_order": "none"}, "run_times": {"this_property": ["r²SCAN relaxation in a fixed cell for the elastic constants, 13 runs (46 atoms, 48 k-points): from 44 s (8 steps) to 2.1 min (9 steps) on 16 vCPUs, summing to 16 min."]}}